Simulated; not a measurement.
{"formula": "Na4MgH6", "space_group": "Cc", "property": "band gap", "method": {"name": "HSE06, without phonons or spin–orbit coupling, but for the values that name the coupling", "program": "dft", "known_error": "In our tests on crystals other than halides to which it gave 4 to 6 eV, HSE06 missed 14 measured band gaps by 0.4 eV on average, nearly always too narrow, and 28 edges of absorption by as much, either way."}, "notes": ["Coordinates of k are in the reciprocal axes of the conventional cell."], "values": {"band_gap_eV": 4.3, "gap_type": "direct", "valence_top_at": "zone-boundary point k = (0.5, 0.5, −0.5)", "conduction_bottom_at": "zone-boundary point k = (0.5, 0.5, −0.5)", "least_direct_gap_eV": 4.3, "band_gap_with_spin_orbit_eV": 4.3}, "structure": {"cell": {"a": 9.733, "b": 5.818, "c": 11.854, "beta": 108.28}, "sites": [["Na", "4a", 0, 0.171, 0], ["Na", "4a", 0.1041, 0.2528, 0.2784], ["Na", "4a", 0.3078, 0.1944, 0.8515], ["Na", "4a", 0.3926, 0.2659, 0.1728], ["Mg", "4a", 0.16, 0.3331, 0.576], ["H", "4a", 0.0322, 0.4826, 0.124], ["H", "4a", 0.0517, 0.1816, 0.438], ["H", "4a", 0.1103, 0.0711, 0.6684], ["H", "4a", 0.2194, 0.3893, 0.9878], ["H", "4a", 0.345, 0.344, 0.6858], ["H", "4a", 0.3469, 0.1845, 0.3409]], "relaxed_in": "r²SCAN", "starting_structure": "a calculated one from the Alexandria database"}, "ground_state": {"method": "r²SCAN", "program": "dft", "energy_above_hull_meV_per_atom": 65, "band_gap_eV": 3.77, "magnetic_order": "none"}, "notes_on_the_results": {"notes": ["The conduction bands are as low at a point near k = (0.35, 0.45, −0.23), to within 0.01 eV.", "Spin–orbit coupling doesn't change the gap in r²SCAN on this structure, and so is taken not to change HSE06's."]}, "run_times": {"this_property": ["HSE06 single point with band energies (22 atoms, 24 k-points, bands at 3 k-points): 37 s on 16 vCPUs (Intel Xeon).", "r²SCAN+SOC single point with band energies (22 atoms, 32 k-points, with a search for the band edges over many further k-points): 43 s on 16 vCPUs (Intel Xeon).", "Together these used 21 vCPU-minutes.", "Of these, the runs added for a study of the band edges with spin–orbit coupling (methods run: r²SCAN+SOC) used 11 vCPU-minutes.", "A calculation may also rest on runs that weren't added for it."]}}